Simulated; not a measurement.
{"formula": "YScMg2Pd4", "space_group": "R-3m", "property": "orbital make-up of the electronic states", "method": {"name": "r²SCAN, with Löwdin's projections of the states", "program": "our DFT code", "known_error": "In our tests on 61 crystals, our DFT code and VASP agreed within 0.05 eV on a centre and 1 point on a share nine times in ten, but another choice of orbitals often changes a share by 10 to 60% of itself, and typically moves a centre by 0.1 eV, or by 0.3 for an early metal's d and 0.7 for a metal's p."}, "notes": ["Our DFT code projects the states on free atoms' orbitals, made orthogonal by Löwdin's method, and our own script averages over energy, so counts and shares are approximate.", "A shell's centre is the mean energy of the middle 80% of its filled states, over all its element's atoms, and its marks are the means around their 10% and 90% points. Its count includes its share of the bonds, so a formally empty shell has one too.", "Energies are from the Fermi level, and states are counted down to −12 eV, or −17 for Y 4d and Sc 3d. A shell may have gaps between its marks, so its centre is a mean and needn't be a level. Weight in a distant band can pull a mark far out, and the centre too.", "Densities of states are of both spins, and are converged to about 5%, except beside narrow peaks and in dips. Those at the Fermi level are averaged over about 0.1 eV, so beside a steep edge they take in its tail.", "The d shells of Y and Sc are wide enough to take in part of the neighbours' states, so their weight in the filled states and at the Fermi level can be too high."], "caution": "Some of these results are doubtful; see the notes after them.", "structure": {"cell": {"a": 4.631, "c": 23.171}, "sites": [["Y", "3a", 0, 0, 0], ["Sc", "3b", 0, 0, 0.5], ["Mg", "6c", 0, 0, 0.2471], ["Pd", "6c", 0, 0, 0.1275], ["Pd", "6c", 0, 0, 0.382]], "relaxed_in": "r²SCAN", "starting_structure": "a calculated one from the Alexandria database"}, "values": {"filled_shells": {"Y 4d": {"electrons_per_atom": 2.1, "centre_eV": -2.68, "lower_mark_eV": -4.6, "upper_mark_eV": -0.3}, "Sc 3d": {"electrons_per_atom": 1.8, "centre_eV": -2.55, "lower_mark_eV": -4.5, "upper_mark_eV": -0.3}, "Pd 4d": {"electrons_per_atom": 9.4, "centre_eV": -3.36, "lower_mark_eV": -4.4, "upper_mark_eV": -2.3}}, "states_at_the_fermi_level_per_eV_per_atom": 0.51, "mean_states_per_eV_per_atom_in_ranges_from_the_fermi_level": {"−1.5 to 0 eV": 0.37, "−0.3 to 0 eV": 0.47, "0 to 0.3 eV": 0.6, "0 to 1.5 eV": 0.55}, "shares_at_the_fermi_level_percent": {"Sc 3d": 21, "Y 4d": 21, "Pd 4d": 16, "the rest": 42}, "states_at_the_fermi_level_per_eV_per_atom_of_its_element": {"Y 4d": 0.85, "Sc 3d": 0.87, "Pd 4d": 0.16}}, "ground_state": {"method": "r²SCAN", "program": "our DFT code", "energy_above_hull_meV_per_atom": 20, "magnetic_order": "none"}, "notes_on_the_results": {"notes": ["Within 1.5 eV of the Fermi level the density of states, per eV and atom and averaged over about 0.1 eV, is highest (0.65) at +1.15 eV. Within 1.5 eV of the Fermi level it is lowest (0.26) at −0.95 eV.", "The rest of the states lies in shells that aren't named, such as most elements' outer s, or in no orbital, as between the atoms. At the Fermi level it is so large that the named shells are a poor description. Most metals' empty p shells aren't projected on, so their neighbours' counts and shares take in part of that weight."]}, "run_times": {"this_property": ["Our DFT code, r²SCAN single point with density of states (8 atoms, 9×9×9 k-mesh, 17×17×17 k-mesh for the density of states): 24 s on 16 vCPUs (AMD EPYC)."]}}